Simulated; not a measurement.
{"formula": "Sc5HfN4", "space_group": "C2/m", "property": "relaxed structure and formation energy", "method": {"name": "r²SCAN", "program": "dft", "known_error": "On compounds other than oxides and halides in our tests, it missed measured formation enthalpies by 0.06 eV per atom and volumes by 1.6% on average. Its competing phases and elements may have used any of our builds. Put on one zero, their energies agreed within 0.13 meV per atom in nine of ten, but about one magnetic run in fifty ended in another state."}, "notes": ["A learned potential took the relaxation's first steps, and DFT finished it. No distortion of lower symmetry was looked for, except any that an order of spins or orbitals brings, so the crystal may be unstable against one.", "The values with spin–orbit coupling rest on a further run, with no atom moved. All the others leave it out.", "The hull is built from a list of measured and predicted phases of these elements, in the same method. Most of those were relaxed by a learned potential and then loosely by DFT, which in a few left the potential's cell as it was.", "In our tests the cohesive energies of 22 transition metals missed by 0.4 eV per atom on average, and a compound carries its elements' errors in proportion.", "The states at the Fermi level are averaged over about 0.1 eV.", "A label such as Sc1 counts that element's sites, in the structure's order.", "The formation energy is relative to hcp Sc (ferromagnetic in r²SCAN, unlike the real metal; the moments lower that metal by about 40 meV per Sc atom), hcp Hf and N₂ molecules.", "Our list of phases has no other structure of this formula, so none was compared."], "values": {"formation_energy_eV_per_atom": -1.707, "energy_above_hull_meV_per_atom": 55, "cohesive_energy_eV_per_atom": 6.27, "band_gap_eV": 0.0, "states_at_fermi_level_per_eV_per_atom": 0.33, "unenhanced_sommerfeld_coefficient_mJ_per_K2_per_mol_of_atoms": 0.77, "density_g_per_cm3": 5.46, "volume_Å3_per_atom": 13.98, "magnetic_order": "none", "formation_energy_with_spin_orbit_eV_per_atom": -1.706, "band_gap_with_spin_orbit_eV": 0.0, "states_at_fermi_level_with_spin_orbit_per_eV_per_atom": 0.33, "dimensions_of_bonding": 3, "is_polar": false, "nearest_neighbours_Å": {"Sc–N": 2.19, "Hf–N": 2.25}, "neighbours": {"Sc1": "4 N at 2.28 Å, 10 Sc (2 at 3.20, 4 at 3.22 and 4 at 3.26 Å) and 2 Hf at 3.23 Å", "Sc2": "4 N (2 at 2.22, 1 at 2.25 and 1 at 2.27 Å), 10 Sc at 3.03 to 3.43 Å and 2 Hf at 3.16 Å", "Sc3": "3 N (2 at 2.19 and 1 at 2.20 Å), 10 Sc at 3.03 to 3.43 Å and 2 Hf at 3.12 Å", "Hf": "6 N (2 at 2.25 and 4 at 2.27 Å), 10 Sc (4 at 3.12, 4 at 3.16 and 2 at 3.23 Å) and 2 Hf at 3.20 Å [HfN₆ octahedron]", "N1": "5 Sc (2 at 2.19, 2 at 2.22 and 1 at 2.25 Å) and 1 Hf at 2.25 Å", "N2": "4 Sc (1 at 2.20, 1 at 2.27 and 2 at 2.28 Å) and 2 Hf at 2.27 Å"}, "lowest_mixture_of_other_formulas": [{"formula": "Sc6N5", "space_group": "C2/m", "share_of_atoms": 0.88, "formation_energy_eV_per_atom": -2.002, "structure_is_from": "Alexandria"}, {"formula": "ScHf5", "space_group": "P-62m", "share_of_atoms": 0.12, "formation_energy_eV_per_atom": -0.006, "structure_is_from": "the Materials Project"}], "energy_above_that_mixture_meV_per_atom": 55}, "structure": {"cell": {"a": 13.891, "b": 3.205, "c": 6.457, "beta": 103.43}, "sites": [["Sc", "2a", 0, 0, 0], ["Sc", "4i", 0.3327, 0, 0.6508], ["Sc", "4i", 0.3369, 0, 0.1838], ["Hf", "2c", 0, 0, 0.5], ["N", "4i", 0.1667, 0, 0.5859], ["N", "4i", 0.4998, 0, 0.2518]], "relaxed_in": "r²SCAN", "before_relaxation": {"source": "a calculated one from the Alexandria database", "space_group": "C2/m", "cell": {"a": 13.96, "b": 3.214, "c": 6.476, "beta": 103.44}, "sites": [["Sc", "2a", 0, 0, 0], ["Sc", "4i", 0.3329, 0, 0.6511], ["Sc", "4i", 0.3372, 0, 0.1833], ["Hf", "2c", 0, 0, 0.5], ["N", "4i", 0.1668, 0, 0.5865], ["N", "4i", 0.4998, 0, 0.2521]]}}, "notes_on_the_results": {"notes": ["Through its 4 N, Sc1 shares edges with 2 Sc and 2 Hf, and corners with 8 Sc (Sc–N–Sc 92°) and 4 Hf. Through its 4 N, Sc2 shares edges with 3 Sc and 2 Hf, and corners with 9 Sc (Sc–N–Sc 92 to 179°) and 1 Hf. Through its 3 N, Sc3 shares edges with 1 Sc and 2 Hf, and corners with 9 Sc (Sc–N–Sc 92 to 179°). Through its 6 N, Hf shares edges with 10 Sc and 2 Hf, and corners with 6 Sc.", "The relaxed crystal is itself among the listed phases, one from Alexandria.", "No lower state came from starting with parallel spins."]}, "run_times": {"relaxation_and_ground_state": ["The learned potential PET-MAD, first guess at the structure, which DFT may not use (10 atoms): 11 s on 4 vCPUs (AMD EPYC).", "r²SCAN single point, 5 runs (10 atoms): from 11 s (270 k-points, light settings) to 41 s (270 k-points, spin-polarised, light settings) on 4 vCPUs, summing to 1.9 min.", "r²SCAN relaxation (10 atoms, 288 k-points, 5 steps): 8 s on 16 vCPUs (AMD EPYC).", "r²SCAN single point with band energies (10 atoms, 288 k-points, bands at 404 k-points): 21 s on 4 vCPUs (AMD EPYC).", "r²SCAN single point with density of states (10 atoms, 162 k-points, 1,296-point k-mesh for the density of states): 14 s on 4 vCPUs (AMD EPYC 9R45).", "r²SCAN+SOC single point with density of states (10 atoms, 162 k-points, 1,296-point k-mesh for the density of states): 64 s on 16 vCPUs (Intel Xeon).", "Together these used 30 vCPU-minutes."]}}